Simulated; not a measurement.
{"formula": "BaBiBO4", "space_group": "P2_1/m", "property": "lattice thermal conductivity", "of": {"temperature_K": 600}, "method": {"name": "the phonons' Boltzmann equation with three-phonon, four-phonon and isotope scattering, and wave-like tunnelling between branches, on forces from r²SCAN", "program": "The DFT code, phono3py 4.13 and FourPhonon 1.3, with our own scripts for the force constants", "known_error": "In our test of r²SCAN near 300 K on 7 crystals with such strongly damped phonons, it was typically a factor of 1.4 from the measured value, and mostly too low."}, "notes": ["The crystal is taken as perfectly ordered, and any mixing of its elements on one kind of site, as in a solid solution, would usually lower the conductivity, and greatly if their masses differ widely.", "The conductivity is a mean over directions, for the perfect lattice as it is at 0 K, whether or not that survives to this temperature.", "The force constants were fitted to the forces in 100 randomly displaced supercells, with Born charges found by perturbation theory with r²SCAN.", "The strongest bonds set the cubic forces' share, which says little of a loosely held atom.", "The carriers' medians are weighted by the heat that each mode carries, and that of the free path needn't be the product of the other two. These medians follow whichever modes still carry the heat, so more scattering can raise them.", "The carriers' speed along a direction is only its part that way, and the figures that name no direction are of the mean.", "Branches are counted from the lowest at each wavevector.", "The phonons' mesh has 567 wavevectors, and a listed mode's share of the heat is that of all its equivalent wavevectors together. The modes nearest Γ also stand for the longer waves that the mesh misses, so their shares, and those of the lowest frequencies, depend on the mesh. The four-phonon rates are sampled at random, so the lifetime and share of a mode that is scattered mostly that way can be far off.", "Tunnelling between branches is in the conductivity, and is left out of the shares of the heat and of the medians.", "An element's sites are numbered in the order in which the structure lists them.", "Wavevectors q are in the reciprocal axes of the conventional cell.", "The vibrations are calculated without spin–orbit coupling, which can shift them with such heavy atoms.", "The remaining notes are on the crystal's structure and ground state.", "With spin–orbit coupling a gap in r²SCAN is usually too narrow, so it needn't be nearer the real one than the gap without."], "caution": "Some of these results are doubtful; see the notes after them.", "values": {"conductivity_W_per_m_K": 1.3, "conductivity_by_axis_W_per_m_K": {"a": 0.75, "b": 1.9, "c": 1.3}, "principal_conductivities_W_per_m_K": [0.75, 1.4, 1.9], "isotopically_pure_conductivity_W_per_m_K": 1.3, "conductivity_in_100_nm_grains_W_per_m_K": 1.2, "conductivity_by_axis_within_one_100_nm_grain_W_per_m_K": {"a": 0.68, "b": 1.7, "c": 1.1}, "frequency_below_which_heat_is_carried_in_100_nm_grains_cm-1": {"50%": 47, "90%": 256}, "percent_of_heat_by_the_lowest_three_branches_in_100_nm_grains": 58, "lattice_thermal_diffusivity_mm2_per_s": 0.53, "isochoric_heat_capacity_MJ_per_m3_K": 2.5, "heat_carriers": {"median_free_path_nm": 6.1, "median_speed_km_per_s": 1.9, "median_lifetime_ps": 3.2, "percent_of_heat_capacity_that_carries_half_the_heat": 1.2}, "heat_carriers_along_the_best_direction": {"median_speed_km_per_s": 1.7, "median_lifetime_ps": 2.4, "percent_of_heat_capacity_that_carries_half_the_heat": 1.2}, "heat_carriers_along_the_worst_direction": {"median_speed_km_per_s": 1.0, "median_lifetime_ps": 3.0, "percent_of_heat_capacity_that_carries_half_the_heat": 0.78}, "frequency_below_which_heat_is_carried_cm-1": {"50%": 40, "90%": 245}, "percent_of_heat_by_frequency_cm-1": {"0 to 50": 59, "50 to 100": 20, "100 to 150": 5, "150 to 200": 3, "200 to 250": 3, "250 to 300": 3, "300 to 350": 1, "350 to 400": 1, "over 400": 5}, "percent_of_heat_by_branch": {"1": 23, "2": 19, "3": 21, "4": 5, "5": 3, "6": 3, "7 to 42": 25}, "modes_that_carry_the_most_heat": [{"branch": 3, "at": "q = (0, 1/9, 0)", "equivalent_wavevectors": 2, "frequency_cm-1": 32, "speed_km_per_s": 4.4, "lifetime_ps": 11, "percent_of_heat": 2.9}, {"branch": 1, "at": "q = (1/9, 0, −1/7)", "equivalent_wavevectors": 2, "frequency_cm-1": 10, "speed_km_per_s": 2.1, "lifetime_ps": 51, "percent_of_heat": 2.9}, {"branch": 3, "at": "q = (1/9, 0, 0)", "equivalent_wavevectors": 2, "frequency_cm-1": 16, "speed_km_per_s": 3.3, "lifetime_ps": 16, "percent_of_heat": 2.2}, {"branch": 3, "at": "q = (1/9, 1/9, −1/7)", "equivalent_wavevectors": 4, "frequency_cm-1": 40, "speed_km_per_s": 4.0, "lifetime_ps": 5.7, "percent_of_heat": 2.0}, {"branch": 3, "at": "q = (1/9, 1/9, 0)", "equivalent_wavevectors": 4, "frequency_cm-1": 36, "speed_km_per_s": 3.6, "lifetime_ps": 6.3, "percent_of_heat": 1.9}, {"branch": 1, "at": "q = (0, 0, 1/7)", "equivalent_wavevectors": 2, "frequency_cm-1": 13, "speed_km_per_s": 1.9, "lifetime_ps": 36, "percent_of_heat": 1.7}, {"branch": 3, "at": "q = (0, 0, 1/7)", "equivalent_wavevectors": 2, "frequency_cm-1": 26, "speed_km_per_s": 3.6, "lifetime_ps": 10, "percent_of_heat": 1.7}, {"branch": 2, "at": "q = (0, 1/9, 0)", "equivalent_wavevectors": 2, "frequency_cm-1": 15, "speed_km_per_s": 2.2, "lifetime_ps": 22, "percent_of_heat": 1.5}], "heat_capacity_weighted_anharmonic_linewidth_percent_of_frequency": 5.9, "cubic_forces_at_classical_thermal_displacements_percent_of_harmonic": 19, "four_phonon_percent_of_heat_carrying_phonons_scattering": 26, "tunnelling_percent_of_conductivity": 26}, "structure": {"cell": {"a": 5.831, "b": 5.291, "c": 7.359, "beta": 112.97}, "sites": [["Ba", "2e", 0.2058, 0.25, 0.4595], ["Bi", "2e", 0.2712, 0.25, 1.0064], ["B", "2e", 0.7541, 0.25, 0.7962], ["O", "2e", 0.9109, 0.25, 0.0194], ["O", "2e", 0.921, 0.25, 0.6873], ["O", "4f", 0.4053, 0.522, 0.2509]], "relaxed_in": "r²SCAN", "starting_structure": "a calculated one from the Alexandria database"}, "ground_state": {"method": "r²SCAN", "program": "dft", "energy_above_hull_meV_per_atom": 79, "magnetic_order": "none"}, "notes_on_the_results": {"notes": ["The direction of the lowest principal value lies along a.", "The conductivity would be 37% higher without four-phonon scattering, and 1% lower in the relaxation-time approximation.", "Our own correction for the longest sound waves, which phono3py's mesh samples poorly, gives 10% of the conductivity.", "The grains' walls are taken to scatter every phonon. The conductivity in grains includes 0.35 W/(m K) of tunnelling, which was calculated again with the walls' scattering added to the modes' widths. The values by axis within one grain include tunnelling.", "Tunnelling isn't calculated again for the mean values without four-phonon scattering and with one isotope of each element, but is held at 0.35 W/(m K).", "By the fitted force constants, the lowest optical mode at Γ is 54 cm⁻¹, moving the atoms mostly along b, with 43% of its kinetic energy on Bi, 32% on Ba and 25% on O (19% on O1); and the lowest mode of the waves that double the cell, at q = (1/2, 0, 1/2), is 26 cm⁻¹, with 47% of its kinetic energy on Bi, 35% on Ba and 15% on O. Under 40 cm⁻¹ the fit can be off by tens of cm⁻¹, and can hide a weak instability. A mode can be low because its atoms are heavy, so these shares needn't show which atom is held most loosely.", "At 600 K its phonons are strongly damped. Heat then also shifts their frequencies, which is left out, and can change the value by a third or more.", "A separate calculation of its harmonic spectrum, by frozen waves, found no imaginary mode at its own wavevectors.", "The remaining notes are on the crystal's structure and ground state.", "The crystal lies 79 meV per atom above another structure of this formula, one from the Materials Project in space group Pnma.", "Without spin–orbit coupling, a wide gap in r²SCAN of an oxide of Bi is typically within about 10% of the measured edge of absorption."]}, "run_times": {"this_property": ["Drawing of randomly displaced supercells: 1 s on 4 vCPUs (AMD EPYC).", "r²SCAN single point, 64 runs: from 6 s (42 atoms, 12 k-points) to 25 s (70 atoms, 9 k-points) on 16 vCPUs, summing to 14 min.", "r²SCAN single point, 40 runs: from 26 s (56 atoms, 4 k-points) to 37 s (42 atoms, 9 k-points) on 4 vCPUs (Intel Xeon), summing to 20 min.", "r²SCAN DFPT permittivity and Born charges with their ground state (14 atoms, 48 k-points, further k-points of its own for the field's response): 19 s on 16 vCPUs (Intel Xeon).", "phono3py and FourPhonon, phonon Boltzmann transport with three-phonon scattering and randomly sampled four-phonon processes, after a fit of force constants to given forces (14 atoms, 567 three-phonon q-points): 5.2 min on 16 vCPUs (AMD EPYC).", "Together these used 6.6 vCPU-hours."]}}